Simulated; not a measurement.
{"series": "Reduction of M(IV) with 1 × fluoride, at a net charge of +1, to M(III), with a proton for each electron", "what_changes": "the element M", "about": "These values are gathered from the members' own records, and the series may have further members that aren't given here. A pair of members is compared in the methods that have both. The methods disagree on it if two put it in opposite orders, each by more than any stated margin, and it's otherwise too close to tell if one is within that margin. Signs are counted likewise. A percentage is null where the mean size is within the margin. Agreement between methods doesn't show that they're right.", "quantities": [{"quantity": "standard potential against the hydrogen electrode, in V, with 12 outer waters", "methods_and_checks": ["Single points in def2-TZVPD and SMD water, with any CCSD(T) in a local approximation (DLPNO) and near its basis limit, on B3LYP-D4's structures and vibrations of the lowest forms that a learned potential proposed, at 25 °C. Any CCSD(T) has ωB97M-V's outer waters. All methods share their arrangements, which scatter by about 6 kJ/mol a solute, so small differences between members may be chance. Against 76 potentials that were measured, or follow from measured constants, ωB97M-V's values with 12 outer waters were 0.20 V off on average (34% of their mean size), with a mean error of +0.12. The other methods' average misses were: PBE0-D3(BJ) 0.19, r²SCAN-D4 0.31, CCSD(T) 0.08 (on 12). Between like-charged cases that differ only in the ion or the ligand, the 104 changes were off by 35% of their measured mean size, and 96% of the 83 of 0.2 V or more had the right sign. Within one oxidation state, the 46 changes were off by 14% of their measured mean size, and 100% of the 35 of 0.2 V or more had the right sign. The check of ωB97M-V, whose marks were 0.3 V, 50% and 85%, was passed."], "members": [{"member": "Ti", "note": "[TiOF(H₂O)₄]⁺ + H⁺ + e⁻ ⇌ [TiF(OH)(H₂O)₄]⁺.", "ωB97M-V": 0.26, "PBE0-D3(BJ)": 0.12, "r²SCAN-D4": -0.37}, {"member": "V", "note": "[VOF(H₂O)₄]⁺ + H⁺ + e⁻ ⇌ [VF(OH)(H₂O)₄]⁺.", "ωB97M-V": 0.68, "PBE0-D3(BJ)": 0.59, "r²SCAN-D4": 0.12}, {"member": "Ru", "note": "[RuF(OH)₂(H₂O)₃]⁺ + H⁺ + e⁻ ⇌ [RuF(OH)(H₂O)₄]⁺.", "ωB97M-V": 1.23, "PBE0-D3(BJ)": 0.87, "r²SCAN-D4": 0.43}], "agreement": {"margin": 0.05, "all methods": {"on_each_member's_sign": {"agree": 2, "disagree": 1}, "on_each_pair's_order": {"agree": 3, "disagree": 0}}, "PBE0-D3(BJ) against ωB97M-V": {"on_each_member's_sign": {"agree": 3, "disagree": 0}, "on_each_pair's_order": {"agree": 3, "disagree": 0}, "mean_difference": -0.197, "mean_absolute_difference_as_percent_of_the_mean_size": 27.2, "mean_absolute_difference_in_changes_between_members_as_percent_of_their_mean_size": 27.8}, "r²SCAN-D4 against ωB97M-V": {"on_each_member's_sign": {"agree": 2, "disagree": 1}, "on_each_pair's_order": {"agree": 3, "disagree": 0}, "mean_difference": -0.663, "mean_absolute_difference_as_percent_of_the_mean_size": 91.7, "mean_absolute_difference_in_changes_between_members_as_percent_of_their_mean_size": 24.7}}}, {"quantity": "standard potential against the hydrogen electrode, in V, with no outer waters", "methods_and_checks": ["Single points in def2-TZVPD and SMD water, with any CCSD(T) in a local approximation (DLPNO) and near its basis limit, on B3LYP-D4's structures and vibrations of the lowest forms that a learned potential proposed, at 25 °C. Each species' form was chosen by ωB97M-V, allowing for outer waters, and so needn't be its lowest without them, or in another method. Against 76 potentials that were measured, or follow from measured constants, ωB97M-V's values with no outer waters were 0.47 V off on average (83% of their mean size), with a mean error of +0.43. The other methods' average misses were: PBE0-D3(BJ) 0.36, r²SCAN-D4 0.27, LC-ωPBE-D3(BJ) 0.44, CCSD(T) 0.29 (on 12). Between like-charged cases that differ only in the ion or the ligand, the 104 changes were off by 29% of their measured mean size, and 99% of the 83 of 0.2 V or more had the right sign. Within one oxidation state, the 46 changes were off by 18% of their measured mean size, and 100% of the 35 of 0.2 V or more had the right sign. The check of ωB97M-V, whose marks were 0.3 V, 50% and 85%, was missed."], "members": [{"member": "Ti", "note": "[TiOF(H₂O)₄]⁺ + H⁺ + e⁻ ⇌ [TiF(OH)(H₂O)₄]⁺.", "ωB97M-V": 0.15, "PBE0-D3(BJ)": 0.02, "r²SCAN-D4": -0.44, "LC-ωPBE-D3(BJ)": 0.18}, {"member": "V", "note": "[VOF(H₂O)₄]⁺ + H⁺ + e⁻ ⇌ [VF(OH)(H₂O)₄]⁺.", "ωB97M-V": 0.63, "PBE0-D3(BJ)": 0.54, "r²SCAN-D4": 0.1, "LC-ωPBE-D3(BJ)": 0.6}, {"member": "Ru", "note": "[RuF(OH)₂(H₂O)₃]⁺ + H⁺ + e⁻ ⇌ [RuF(OH)(H₂O)₄]⁺.", "ωB97M-V": 1.22, "PBE0-D3(BJ)": 0.9, "r²SCAN-D4": 0.44, "LC-ωPBE-D3(BJ)": 1.12}], "agreement": {"margin": 0.05, "all methods": {"on_each_member's_sign": {"agree": 2, "disagree": 1}, "on_each_pair's_order": {"agree": 3, "disagree": 0}}, "PBE0-D3(BJ) against ωB97M-V": {"on_each_member's_sign": {"agree": 2, "disagree": 0, "too_close_to_tell": 1}, "on_each_pair's_order": {"agree": 3, "disagree": 0}, "mean_difference": -0.18, "mean_absolute_difference_as_percent_of_the_mean_size": 27.0, "mean_absolute_difference_in_changes_between_members_as_percent_of_their_mean_size": 21.5}, "r²SCAN-D4 against ωB97M-V": {"on_each_member's_sign": {"agree": 2, "disagree": 1}, "on_each_pair's_order": {"agree": 3, "disagree": 0}, "mean_difference": -0.633, "mean_absolute_difference_as_percent_of_the_mean_size": 95.0, "mean_absolute_difference_in_changes_between_members_as_percent_of_their_mean_size": 23.4}, "LC-ωPBE-D3(BJ) against ωB97M-V": {"on_each_member's_sign": {"agree": 3, "disagree": 0}, "on_each_pair's_order": {"agree": 3, "disagree": 0}, "mean_difference": -0.0333, "mean_absolute_difference_as_percent_of_the_mean_size": 8.0, "mean_absolute_difference_in_changes_between_members_as_percent_of_their_mean_size": 12.1}}}]}